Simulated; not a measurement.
{"formula": "YTaON2", "space_group": "Pnma", "property": "relaxed structure and formation energy", "method": {"name": "r²SCAN", "program": "dft", "known_error": "On compounds other than oxides and halides in our tests, it missed measured formation enthalpies by 0.06 eV per atom and volumes by 1.6% on average. Its competing phases and elements may have used any of our builds. Put on one zero, their energies agreed within 0.13 meV per atom in nine of ten, but about one magnetic run in fifty ended in another state."}, "notes": ["A learned potential took the relaxation's first steps, and DFT finished it. No distortion of lower symmetry was looked for, except any that an order of spins or orbitals brings, so the crystal may be unstable against one.", "The values with spin–orbit coupling rest on a further run, with no atom moved. All the others leave it out.", "The hull is built from a list of measured and predicted phases of these elements, in the same method. Most of those were relaxed by a learned potential and then loosely by DFT, which in a few left the potential's cell as it was.", "In our tests the cohesive energies of 22 transition metals missed by 0.4 eV per atom on average, and a compound carries its elements' errors in proportion.", "The formation energy is relative to hcp Y (ferromagnetic in r²SCAN, unlike the real metal; the moments lower that metal by about 40 meV per Y atom), bcc Ta, O₂ molecules and N₂ molecules.", "The gap in r²SCAN is typically 20 to 30% too narrow, by our tests.", "With spin–orbit coupling a gap in r²SCAN is usually too narrow, so it needn't be nearer the real one than the gap without."], "values": {"formation_energy_eV_per_atom": -2.197, "energy_above_hull_meV_per_atom": 51, "cohesive_energy_eV_per_atom": 7.1, "band_gap_eV": 1.46, "gap_is_direct": true, "least_direct_gap_eV": 1.46, "density_g_per_cm3": 8.51, "volume_Å3_per_atom": 12.25, "magnetic_order": "none", "formation_energy_with_spin_orbit_eV_per_atom": -2.195, "band_gap_with_spin_orbit_eV": 1.3, "least_direct_gap_with_spin_orbit_eV": 1.3, "dimensions_of_bonding": 3, "is_polar": false, "nearest_neighbours_Å": {"Ta–N": 2.05, "Ta–O": 2.06, "Y–O": 2.31}, "neighbours": {"Y": "2 O at 2.31 and 2.45 Å and 6 N (2 at 2.35, 2 at 2.50 and 2 at 2.86 Å) [1 more O at 3.29 Å]", "Ta": "4 N (2 at 2.05 and 2 at 2.07 Å) and 2 O at 2.06 Å [TaN₄O₂ octahedron]", "O": "2 Ta at 2.06 Å (143° apart) and 2 Y at 2.31 and 2.45 Å", "N": "2 Ta at 2.05 and 2.07 Å (148° apart) and 3 Y (1 at 2.35, 1 at 2.50 and 1 at 2.86 Å)"}, "shortest_distances_of_other_pairs_Å": {"Y–Ta": 3.2, "Y–Y": 3.79, "Ta–Ta": 3.9}, "lowest_mixture_of_other_formulas": [{"formula": "YTa2N4", "space_group": "Cmcm", "share_of_atoms": 0.467, "formation_energy_eV_per_atom": -1.567, "structure_is_from": "OQMD"}, {"formula": "Y2O3", "space_group": "Ia-3", "share_of_atoms": 0.333, "formation_energy_eV_per_atom": -3.871, "structure_is_from": "the Materials Project"}, {"formula": "Ta3N5", "space_group": "Cmcm", "share_of_atoms": 0.178, "formation_energy_eV_per_atom": -1.274, "structure_is_from": "the Materials Project"}, {"formula": "N2", "space_group": "Pa-3", "share_of_atoms": 0.022, "formation_energy_eV_per_atom": -0.016, "structure_is_from": "the Materials Project"}], "energy_above_that_mixture_meV_per_atom": 51}, "measured": ["Measured on YTaN2O (alloy, Pnma): band gap 2.1 eV (diffuse reflectance)."], "structure": {"cell": {"a": 5.697, "b": 7.809, "c": 5.507}, "sites": [["Y", "4c", 0.0545, 0.25, 0.4768], ["Ta", "4a", 0, 0, 0], ["O", "4c", 0.4642, 0.25, 0.6137], ["N", "8d", 0.2087, 0.5588, 0.7078]], "relaxed_in": "r²SCAN", "before_relaxation": {"source": "a calculated one from the Open Quantum Materials Database", "space_group": "Pnma", "cell": {"a": 5.7, "b": 7.81, "c": 5.53}, "sites": [["Y", "4c", 0.0547, 0.25, 0.4766], ["Ta", "4a", 0, 0, 0], ["O", "4c", 0.4642, 0.25, 0.6152], ["N", "8d", 0.2083, 0.5594, 0.7073]]}}, "notes_on_the_results": {"notes": ["Through its 2 O and 6 N, Y shares faces with 2 Ta, edges with 4 Y and 4 Ta, and corners with 6 Y and 2 Ta. Through its 2 O and 4 N, Ta shares faces with 2 Y, edges with 4 Y, and corners with 2 Y and 6 Ta (Ta–O/N–Ta 143 to 148°).", "Another structure of this formula, one built by analogy with a form of LaTaON₂, in space group P1, lies 48 meV per atom below the crystal. That structure has a formation energy of −2.245 eV per atom and 12.4 Å³ per atom, and is listed with 40 atoms in its primitive cell. On its own mesh of k-points, that structure's gap is 2.2 eV in r²SCAN.", "No moments survive from a start with parallel spins.", "The band gap is direct, at Γ."]}, "run_times": {"relaxation_and_ground_state": ["The learned potential PET-MAD, first guess at the structure, which DFT may not use (20 atoms): 15 s on 4 vCPUs (AMD EPYC).", "r²SCAN single point, 3 runs (20 atoms): from 18 s (24 k-points) to 41 s (150 k-points) on 4 vCPUs (Intel Xeon), summing to 80 s.", "r²SCAN relaxation (20 atoms, 36 k-points, 5 steps): 18 s on 4 vCPUs (Intel Xeon).", "r²SCAN single point with band energies (20 atoms, 36 k-points, bands at 70 k-points): 14 s on 16 vCPUs (Intel Xeon).", "r²SCAN single point with band energies, 4 runs (20 atoms, 36 k-points): from 17 s (bands at 21 k-points) to 26 s (bands at 12 k-points) on 4 vCPUs (Intel Xeon), summing to 80 s.", "r²SCAN+SOC single point with band energies, 2 runs (20 atoms, 24 k-points): 15 s (bands at 13 k-points) and 15 s (with a search for the band edges over many further k-points) on 16 vCPUs (Intel Xeon).", "Together these used 25 vCPU-minutes."]}}